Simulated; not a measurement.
{"formula": "La5MgZn4", "space_group": "P4/mmm", "property": "Bader charges", "method": {"name": "r²SCAN, with Bader's analysis of the density", "program": "our DFT code", "known_error": "In our tests on over 100 crystals, our DFT code's and VASP's mean charges of an element differed by 0.01 e in the median, and by about 0.3 e at most, in perchlorates, where our DFT code's match a calculation with all the electrons."}, "notes": ["Sites are numbered by element in the order of the structure's list, and are given only where an element's atoms differ by 0.05 e or more.", "A Bader charge is not an oxidation state: in a salt it's usually smaller, and in an alloy it also counts how the atoms share the space.", "Our own script averages the atoms' charges, and gives any maximum of the density on a bond between two like atoms of a non-metal or metalloid to those atoms.", "Electrons between the atoms, as in an electride, count as an atom's unless the density has a maximum there."], "values": {"mean_charges_e": {"La": 1.02, "Mg": -0.46, "Zn": -1.16}, "charges_of_unlike_sites_e": {"La1": 1.12, "La2": 1.11, "La3": 0.88, "Zn1": -1.12, "Zn2": -1.2}, "mean_basin_volumes_Å3": {"La": 27.0, "Mg": 29.0, "Zn": 27.5}}, "structure": {"cell": {"a": 3.779, "c": 19.188}, "sites": [["La", "1a", 0, 0, 0], ["La", "2g", 0, 0, 0.1944], ["La", "2g", 0, 0, 0.3837], ["Mg", "1d", 0.5, 0.5, 0.5], ["Zn", "2h", 0.5, 0.5, 0.0972], ["Zn", "2h", 0.5, 0.5, 0.2925]], "relaxed_in": "r²SCAN", "starting_structure": "a calculated one from the Alexandria database"}, "ground_state": {"method": "r²SCAN", "program": "our DFT code", "energy_above_hull_meV_per_atom": 0, "magnetic_order": "none"}, "run_times": {"this_property": ["Our DFT code, r²SCAN single point with Bader charges (10 atoms, 324 k-points): 23 s on 4 vCPUs (AMD EPYC)."]}}